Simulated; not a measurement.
{"formula": "Co3Mn3Nb2O16", "space_group": "P1", "property": "electric field gradients and quadrupole couplings", "method": {"name": "r²SCAN+U (U = 2.3 eV on Co and 1.7 eV on Mn)", "program": "dft", "known_error": "In our tests on 74 crystals, none a known magnet or with a U, 83 quadrupole couplings lay typically 10% from the measured ones, but small ones can be far off, and in four salts with nearly degenerate d orbitals Fe's Mössbauer splittings were mostly 1.6 to 3 times too large."}, "notes": ["The gradients are for atoms at rest. Vzz is the tensor's principal value of largest size. A coupling is the size of eQVzz/h, for the isotope's tabulated quadrupole moment Q (Stone, IAEA, INDC(NDS)-0833, 2021). A site's number counts its element's sites in the structure's order.", "The gradients are those of the magnetic state, whose order, uneven filling of the orbitals or slight distortion can give a site a gradient or an asymmetry that the structure's symmetry forbids. Where it makes a site's atoms differ, the largest is given. An NQR line leaves out the hyperfine field of that order, which would split it.", "The remaining notes are on the crystal's structure and ground state.", "In our tests on oxides, the gap in r²SCAN with a U missed measured ones by 0.5 eV on average, and was about as often too wide as too narrow.", "r²SCAN+U can choose the wrong magnetic order, or give one to a crystal that really has none.", "With a U, an order of the d orbitals can distort a crystal far more than it really does."], "caution": "Some of these results are doubtful; see the notes after them.", "values": {"sites": {"Co1": {"Vzz_1e21_V_per_m2": -3.12, "asymmetry": 0.38, "isotope": "59Co", "quadrupole_coupling_size_MHz": 31.7, "highest_NQR_line_MHz": 6.69}, "Co2": {"Vzz_1e21_V_per_m2": 12.8, "asymmetry": 0.54, "isotope": "59Co", "quadrupole_coupling_size_MHz": 130, "highest_NQR_line_MHz": 27.1}, "Co3": {"Vzz_1e21_V_per_m2": -2.86, "asymmetry": 0.31, "isotope": "59Co", "quadrupole_coupling_size_MHz": 29.0, "highest_NQR_line_MHz": 6.16}, "Mn1": {"Vzz_1e21_V_per_m2": -3.3, "asymmetry": 0.21, "isotope": "55Mn", "quadrupole_coupling_size_MHz": 26.3, "highest_NQR_line_MHz": 7.82}, "Mn2": {"Vzz_1e21_V_per_m2": -3.22, "asymmetry": 0.3, "isotope": "55Mn", "quadrupole_coupling_size_MHz": 25.7, "highest_NQR_line_MHz": 7.58}, "Mn3": {"Vzz_1e21_V_per_m2": -2.81, "asymmetry": 0.29, "isotope": "55Mn", "quadrupole_coupling_size_MHz": 22.4, "highest_NQR_line_MHz": 6.61}, "Nb1": {"Vzz_1e21_V_per_m2": -6.67, "asymmetry": 0.35, "Vzz_axis": "at 71° to its shortest bond (to O)", "isotope": "93Nb", "quadrupole_coupling_size_MHz": 51.6, "highest_NQR_line_MHz": 8.51}, "Nb2": {"Vzz_1e21_V_per_m2": -6.71, "asymmetry": 0.43, "Vzz_axis": "at 72° to its shortest bond (to O)", "isotope": "93Nb", "quadrupole_coupling_size_MHz": 51.9, "highest_NQR_line_MHz": 8.53}, "O1": {"Vzz_1e21_V_per_m2": -6.47, "asymmetry": 0.1, "isotope": "17O", "quadrupole_coupling_size_MHz": 4.01, "highest_NQR_line_MHz": 1.2}, "O2": {"Vzz_1e21_V_per_m2": -3.15, "asymmetry": 0.1, "isotope": "17O", "quadrupole_coupling_size_MHz": 1.95, "highest_NQR_line_MHz": 0.583}, "O3": {"Vzz_1e21_V_per_m2": -7.4, "asymmetry": 0.47, "isotope": "17O", "quadrupole_coupling_size_MHz": 4.58, "highest_NQR_line_MHz": 1.32}, "O4": {"Vzz_1e21_V_per_m2": -6.54, "asymmetry": 0.61, "isotope": "17O", "quadrupole_coupling_size_MHz": 4.05, "highest_NQR_line_MHz": 1.14}, "O5": {"Vzz_1e21_V_per_m2": -8.38, "asymmetry": 0.92, "isotope": "17O", "quadrupole_coupling_size_MHz": 5.19, "highest_NQR_line_MHz": 1.39}, "O6": {"Vzz_1e21_V_per_m2": -9.39, "asymmetry": 0.65, "isotope": "17O", "quadrupole_coupling_size_MHz": 5.81, "highest_NQR_line_MHz": 1.63}, "O7": {"Vzz_1e21_V_per_m2": 3.92, "asymmetry": 0.76, "isotope": "17O", "quadrupole_coupling_size_MHz": 2.43, "highest_NQR_line_MHz": 0.668}, "O8": {"Vzz_1e21_V_per_m2": -6.6, "asymmetry": 0.09, "isotope": "17O", "quadrupole_coupling_size_MHz": 4.08, "highest_NQR_line_MHz": 1.22}, "O9": {"Vzz_1e21_V_per_m2": -6.84, "asymmetry": 0.06, "isotope": "17O", "quadrupole_coupling_size_MHz": 4.24, "highest_NQR_line_MHz": 1.27}, "O10": {"Vzz_1e21_V_per_m2": -5.53, "asymmetry": 0.16, "isotope": "17O", "quadrupole_coupling_size_MHz": 3.42, "highest_NQR_line_MHz": 1.02}, "O11": {"Vzz_1e21_V_per_m2": -6.87, "asymmetry": 0.6, "isotope": "17O", "quadrupole_coupling_size_MHz": 4.25, "highest_NQR_line_MHz": 1.2}, "O12": {"Vzz_1e21_V_per_m2": -5.16, "asymmetry": 0.83, "isotope": "17O", "quadrupole_coupling_size_MHz": 3.19, "highest_NQR_line_MHz": 0.868}, "O13": {"Vzz_1e21_V_per_m2": -4.89, "asymmetry": 0.06, "isotope": "17O", "quadrupole_coupling_size_MHz": 3.03, "highest_NQR_line_MHz": 0.908}, "O14": {"Vzz_1e21_V_per_m2": -6.69, "asymmetry": 0.63, "isotope": "17O", "quadrupole_coupling_size_MHz": 4.14, "highest_NQR_line_MHz": 1.17}, "O15": {"Vzz_1e21_V_per_m2": -6.39, "asymmetry": 0.36, "isotope": "17O", "quadrupole_coupling_size_MHz": 3.96, "highest_NQR_line_MHz": 1.16}, "O16": {"Vzz_1e21_V_per_m2": -8.01, "asymmetry": 0.26, "isotope": "17O", "quadrupole_coupling_size_MHz": 4.96, "highest_NQR_line_MHz": 1.47}}}, "structure": {"cell": {"a": 5.658, "b": 5.675, "c": 9.158, "alpha": 89.05, "beta": 89.3, "gamma": 60.11}, "sites": [["Co", "1a", 0, 0, 0], ["Co", "1a", 0.1606, 0.668, 0.4981], ["Co", "1a", 0.6552, 0.1737, 0.4995], ["Mn", "1a", 0, 0.4955, 0.9966], ["Mn", "1a", 0.4936, 0, 0.9957], ["Mn", "1a", 0.6556, 0.6681, 0.4964], ["Nb", "1a", 0.1541, 0.1592, 0.715], ["Nb", "1a", 0.4972, 0.4863, 0.2168], ["O", "1a", 0.1615, 0.6651, 0.1125], ["O", "1a", 0.1654, 0.1656, 0.1037], ["O", "1a", 0.314, 0.3162, 0.8792], ["O", "1a", 0.3152, 0.8708, 0.8795], ["O", "1a", 0.3384, 0.3599, 0.3827], ["O", "1a", 0.3399, 0.8027, 0.3809], ["O", "1a", 0.4847, 0.5042, 0.6019], ["O", "1a", 0.4929, 0.9994, 0.6123], ["O", "1a", 0.6633, 0.6675, 0.1131], ["O", "1a", 0.665, 0.1574, 0.1136], ["O", "1a", 0.7882, 0.3608, 0.3797], ["O", "1a", 0.8284, 0.838, 0.4001], ["O", "1a", 0.8318, 0.8336, 0.8982], ["O", "1a", 0.8669, 0.3193, 0.8805], ["O", "1a", 0.9883, 0.9972, 0.6116], ["O", "1a", 0.9888, 0.5055, 0.6119]], "relaxed_in": "r²SCAN+U (U = 2.3 eV on Co and 1.7 eV on Mn)", "starting_structure": "a calculated one from the Materials Project"}, "ground_state": {"method": "r²SCAN+U", "program": "dft", "energy_above_hull_meV_per_atom": 95, "magnetic_order": "ferromagnetic", "kind_of_order_is_decided_in_this_method": false}, "notes_on_the_results": {"notes": ["By Löwdin's projections, Nb1's d orbitals hold 2.97 electrons, and dxy + dx²−y² − (dxz + dyz)/2 − dz² is −0.11, with z along the axis of Vzz; Nb2's d orbitals hold 2.97 electrons, and dxy + dx²−y² − (dxz + dyz)/2 − dz² is −0.12, with z along the axis of Vzz. These counts move charge from anions to cations, so they compare only between sites with like neighbours, and to about 0.03 electron. A positive imbalance makes Vzz more positive, but uneven p orbitals, which aren't counted, often outweigh it.", "Where the asymmetry is near 1, Vzz's sign and axis say little.", "The remaining notes are on the crystal's structure and ground state.", "The crystal's relaxation began in space group Cm with 24 atoms in the primitive cell, and didn't keep that symmetry.", "The magnetic order is undecided, since the lowest states are too close to rank with confidence.", "The electrons with a U may settle in several states, and this is the lowest that a search found in this cell."]}, "run_times": {"this_property": ["r²SCAN+U single point with electric field gradients (24 atoms, 168 k-points, spin-polarised): 4.6 min on 16 vCPUs (AMD EPYC).", "r²SCAN+U single point (24 atoms, 168 k-points, spin-polarised): 4.9 min on 16 vCPUs (AMD EPYC).", "Together these used 2.5 vCPU-hours."]}}